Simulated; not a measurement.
{"formula": "Sc2CuAuC", "space_group": "P4/mmm", "property": "Mössbauer parameters", "of": {"nucleus": "197Au"}, "method": {"name": "r²SCAN", "program": "dft", "known_error": "Those of linear gold(I) were 11 to 38% too small, and those of square-planar gold(III) up to 1.9 mm/s off, most of all where the measured one is near zero."}, "notes": ["Spin–orbit coupling is left out, which can move the gradients at and beside Au. In our tests it moved some heavy elements' by next to nothing, and Bi's in Bi₂Se₃ by over half.", "The line was fitted to shifts from −1.47 to +2.45 mm/s, so one outside that range may be further off."], "values": {"sites": {"Au": {"isomer_shift_mm_per_s": null, "quadrupole_splitting_mm_per_s": -0.86, "Vzz_1e21_V_per_m2": -8.09, "asymmetry": 0, "Vzz_axis": "along c"}}}, "structure": {"cell": {"a": 4.531, "c": 3.819}, "sites": [["Sc", "2e", 0, 0.5, 0.5], ["Cu", "1a", 0, 0, 0], ["Au", "1c", 0.5, 0.5, 0], ["C", "1b", 0, 0, 0.5]], "relaxed_in": "r²SCAN", "starting_structure": "a calculated one from the Alexandria database"}, "ground_state": {"method": "r²SCAN", "program": "dft", "energy_above_hull_meV_per_atom": 82, "magnetic_order": "none"}, "notes_on_the_results": {"notes": ["The parameters are for atoms at rest. Velocities are for the γ ray of 77.3 keV. The splitting has the sign of eQVzz, for the ground level's tabulated quadrupole moment Q of +547 mb (Stone, IAEA, INDC(NDS)-0833, 2021).", "At Au the isomer shift comes out as +6.01 mm/s.", "By Löwdin's projections in the DFT code, Au's d orbitals hold 9.64 electrons, and dxy + dx²−y² − (dxz + dyz)/2 − dz² is +0.05, with z along the axis of Vzz. These counts move charge from anions to cations, so they compare only between sites with like neighbours, and to about 0.03 electron. A positive imbalance makes Vzz more positive, but uneven p orbitals, which aren't counted, often outweigh it.", "The isomer shift is against a source in Pt, from the density at the nucleus by a straight line that is fitted to the measured shifts of 12 sites. It misses those by nearly a fifth of their range, so the shift isn't given as a value."]}, "run_times": {"this_property": ["r²SCAN single point with electric field gradients (5 atoms, 4,860 k-points): 48 s on 4 vCPUs (Intel Xeon).", "r²SCAN single point with electric field gradients on a coarser k-mesh as a check (5 atoms, 2,420 k-points): 28 s on 4 vCPUs (Intel Xeon).", "r²SCAN single point (5 atoms, 1,134 k-points): 20 s on 4 vCPUs (Intel Xeon).", "Together these used 6.4 vCPU-minutes."]}}